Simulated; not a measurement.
{"material": "amorphous Si₇₇Y₂₃ oxide", "family": "silicate glasses and oxynitrides", "design": {"base": "Si", "second": "Y", "second_percent": 23, "third": null, "third_percent": 0, "fourth": null, "fourth_percent": 0, "nitrogen": 0}, "nominal_atomic_percent": {"O": 65.34, "Si": 26.69, "Y": 7.97}, "method": "The learned potential PET-MAD-S 1.6 cooled 6 melts of about 100 atoms (starting temperature 4000 to 4400 K) at 88 to 96 K/ps, with its pressure corrected to DFT's, to 45% of their starting temperature, and then to 300 K in a few ps. r²SCAN+rVV10 then relaxed each glass's atoms and volume at 0 K. Springs kept the hot anions from pairing. So fast a quench leaves more disorder than a real glass has, and the composition may really crystallise or unmix. VASP then calculated the cells in r²SCAN+rVV10 at one k-point, without spin. A cell counts as relaxed if no force is over 0.15 eV/Å. A learned potential proposes how the ions follow a strain or a field, and directions in which it slides are pinned. That can leave one cell's modulus a fifth too high. The moduli are Voigt's averages, an upper bound. Neighbours are counted within 1.32 times the cation's usual distance to its three nearest anions, and their means are over the cations. The mean bond length averages each kind of bond's median. The formation energy is from the elements' crystals and molecules, whose runs had their own cutoff and k-meshes, with no correction. The electrons' responses are plain r²SCAN's. The spectrum is of independent electrons on a finer mesh, with the empty bands raised by HSE06's shift. Tauc's line is fitted where α is 30,000 to 200,000 per cm, and no gap is given where it ends well below the cells' lowest transitions. The index is at 633 nm, from ε∞ in a finite field, with that spectrum's dispersion.", "check_against_measurements": {"summary": "Against measurements on dense films and bulk glasses of oxides and oxynitrides, this method's mean error, and its root-mean-square error in a change, were: density 1% low and 5% (45 cases); Young's modulus 18% low and 21% (29 cases); index 1% high and 3% (34 cases); dielectric constant κ 3% low and 37% (76 cases); Tauc gap 13% low and 23% (31 cases, and 1 with no value). Over amorphous materials of all sorts, they were 1% high and 2% for 50 bond lengths, and 1% high and 13% for 53 coordination numbers. No formation energy or thermal conductivity was compared.", "properties": {"density": {"bar": "met", "least_change_taken_as_resolved": "12%"}, "Young's modulus": {"bar": "missed, with an error in a change of 21% (23% among films), against a bar of 11% and 64% for predicting no change", "least_change_taken_as_resolved": "26%"}, "refractive index": {"bar": "missed, with an error in a change of 4.1% among films, against a bar of 3.5% and 19% for predicting no change", "least_change_taken_as_resolved": "7%"}, "dielectric constant κ": {"bar": "missed, with an error in a change of 37% (45% among films), against a bar of 15% and 90% for predicting no change", "least_change_taken_as_resolved": "57%"}, "Tauc gap": {"bar": "missed, with an error in a change of 23%, against a bar of 9% and 39% for predicting no change", "least_change_taken_as_resolved": "26%"}, "mean bond length": {"bar": "missed, with an error in a change of 2.7% among films, against a bar of 2% and 22% for predicting no change", "least_change_taken_as_resolved": "4%"}, "mean coordination number": {"bar": "missed, with an error in a change of 13% (15% among films), against a bar of 10% and 69% for predicting no change", "least_change_taken_as_resolved": "17%"}}}, "density_g_per_cm3": {"mean": 2.914, "standard_error": 0.038, "cells": 6}, "youngs_modulus_gpa": {"mean": 67.909, "standard_error": 3.14, "cells": 6}, "refractive_index": {"mean": 1.594, "standard_error": 0.006, "cells": 4}, "static_dielectric_constant": {"mean": 6.415, "standard_error": 0.107, "cells": 4}, "tauc_gap_ev": {"mean": 6.649, "standard_error": 0.032, "cells": 4}, "mean_coordination": {"mean": 4.498, "standard_error": 0.016, "cells": 6}, "mean_bond_length_angstrom": {"mean": 1.838, "standard_error": 0.004, "cells": 6}, "formation_energy_ev_per_atom": {"mean": -3.155, "standard_error": 0.007, "cells": 6}, "reuss_lower_bound_on_youngs_modulus_gpa": 56.026, "neighbours": {"O": {"Si": {"number": 1.64, "median_distance_angstrom": 1.622}, "Y": {"number": 0.746, "median_distance_angstrom": 2.312}}, "Si": {"O": {"number": 4.012, "median_distance_angstrom": 1.622}}, "Y": {"O": {"number": 6.125, "median_distance_angstrom": 2.312}}}, "spectrum": {"note": "Near and below the gap it includes the defect states that so fast a quench leaves.", "photon_energy_ev": [5.6, 6.1, 6.6, 7.1, 7.6, 8.1, 8.6, 9.1, 9.6], "epsilon_2": [0.0, 0.003, 0.024, 0.096, 0.307, 0.683, 1.154, 1.49, 1.717]}, "notes_on_the_results": {"remarks": ["HSE06's highest filled and lowest empty levels at Γ, which may be a defect's, lie 5.76, 6.18, 5.63, 6.18 eV apart in the cells. It puts the six levels on each side of the gap 1.19 eV further apart, on average, than r²SCAN does.", "Tauc's line is fitted to the cells' mean r²SCAN spectrum of independent electrons, raised by that much, where α is 30,000 to 200,000 cm⁻¹. α first reaches 10,000 cm⁻¹ at 6.85 eV and 100,000 cm⁻¹ at 7.90 eV.", "The cells' own indices are 1.582, 1.609, 1.592, 1.595, and those cells' mean density is 2.961 g/cm³."]}, "run_times": ["melt and quench on the learned potential PET-MAD-S 1.6 (with VASP's single points, to correct its pressure), 6 runs (98 to 101 atoms): 4,347 to 7,989 s each on 4 vCPUs (AMD EPYC, Intel Xeon).", "r²SCAN+rVV10 relaxation in VASP, 6 runs (98 to 101 atoms): 223 to 886 s each on 16 vCPUs (AMD EPYC, Intel Xeon).", "r²SCAN response to a field in VASP, 4 runs (101 atoms): 926 to 1,948 s each on 16 vCPUs (AMD EPYC, Intel Xeon).", "r²SCAN+rVV10 force constants in VASP, 4 runs (101 atoms): 650 to 3,383 s each on 16 vCPUs (AMD EPYC).", "r²SCAN+rVV10 elastic constants in VASP, 6 runs (98 to 101 atoms): 940 to 1,371 s each on 16 vCPUs (AMD EPYC).", "HSE06 levels in VASP, 4 runs (101 atoms): 181 to 242 s each on 16 vCPUs (AMD EPYC).", "r²SCAN optical spectrum in VASP, 4 runs (101 atoms): 385 to 689 s each on 16 vCPUs (AMD EPYC, Intel Xeon)."]}